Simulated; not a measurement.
{"formula": "Li4NiPtO6", "space_group": "C2", "property": "relaxed structure and formation energy", "method": {"name": "r²SCAN+U (U = 2.4 eV on Ni)", "program": "dft", "known_error": "On oxides and halides with a U in our tests, it missed measured formation enthalpies by 0.03 eV per atom and volumes by 1% on average. Its competing phases and elements may have used any of our builds. Put on one zero, their energies agreed within 0.13 meV per atom in nine of ten, but about one magnetic run in fifty ended in another state."}, "notes": ["A learned potential took the relaxation's first steps, and DFT finished it. No distortion of lower symmetry was looked for, except any that an order of spins or orbitals brings, so the crystal may be unstable against one.", "The values with spin–orbit coupling rest on a further run, with no atom moved. All the others leave it out.", "The hull is built from a list of measured and predicted phases of these elements, in the same method. Most of those were relaxed by a learned potential and then loosely by DFT, which in a few left the potential's cell as it was.", "The energies of the metals with a U, and of O₂, F₂ and Cl₂, each have a shift that is fitted to measured formation enthalpies.", "A label such as Li1 counts that element's sites, in the structure's order.", "The formation energy is relative to bcc Li, Ni's fitted energy, fcc Pt and O₂'s fitted energy.", "Our list of phases has no other structure of this formula, so none was compared.", "In a compound of low-spin Fe, Co or Ni without moments, the gap in r²SCAN+U can be too wide as well as too narrow."], "structure": {"cell": {"a": 5.012, "b": 8.697, "c": 4.994, "beta": 109.46}, "sites": [["Li", "2a", 0, 0, 0], ["Li", "2a", 0, 0.3281, 0], ["Li", "2a", 0, 0.6487, 0], ["Li", "2b", 0, 0.1609, 0.5], ["Ni", "2b", 0, 0.4935, 0.5], ["Pt", "2b", 0, 0.8268, 0.5], ["O", "4c", 0.2255, 0.6512, 0.7294], ["O", "4c", 0.237, 0.4898, 0.2749], ["O", "4c", 0.2631, 0.8404, 0.2716]], "relaxed_in": "r²SCAN+U (U = 2.4 eV on Ni)", "before_relaxation": {"source": "a calculated one from the Open Quantum Materials Database", "space_group": "C2", "cell": {"a": 5.049, "b": 8.756, "c": 5.006, "beta": 109.73}, "sites": [["Li", "2a", 0, 0, 0], ["Li", "2a", 0, 0.3222, 0], ["Li", "2a", 0, 0.6559, 0], ["Li", "2b", 0, 0.1594, 0.5], ["Ni", "2b", 0, 0.4925, 0.5], ["Pt", "2b", 0, 0.826, 0.5], ["O", "4c", 0.2336, 0.6593, 0.7368], ["O", "4c", 0.2473, 0.4866, 0.2666], ["O", "4c", 0.2481, 0.8323, 0.2637]]}}, "values": {"formation_energy_eV_per_atom": -1.591, "energy_above_hull_meV_per_atom": 0, "band_gap_eV": 1.03, "gap_is_direct": false, "least_direct_gap_eV": 1.29, "density_g_per_cm3": 6.11, "volume_Å3_per_atom": 8.55, "magnetic_order": "none", "formation_energy_with_spin_orbit_eV_per_atom": -1.599, "band_gap_with_spin_orbit_eV": 0.94, "least_direct_gap_with_spin_orbit_eV": 1.09, "dimensions_of_bonding": 3, "is_polar": true, "nearest_neighbours_Å": {"Ni–O": 1.89, "Pt–O": 2.01, "Li–O": 2.03}, "neighbours": {"Li1, Li2 and Li3": "6 O at 2.03 to 2.27 Å [LiO₆ octahedron, uneven bonds, angles 82 to 100°]", "Li4": "6 O at 2.06 Å [LiO₆ octahedron, angles 81 to 96°]", "Ni": "6 O (4 at 1.89 and 2 at 1.90 Å) [NiO₆ octahedron]", "Pt": "6 O (4 at 2.01 and 2 at 2.02 Å) [PtO₆ octahedron, angles 81 to 94°]", "O1, O2 and O3": "1 Ni at 1.89 to 1.90 Å, 1 Pt at 2.01 to 2.02 Å and 4 Li at 2.03 to 2.27 Å"}, "shortest_distances_of_other_pairs_Å": {"Li–Li": 2.79, "Li–Ni": 2.84, "Li–Pt": 2.89, "Ni–Pt": 2.9}, "lowest_mixture_of_other_formulas": [{"formula": "Li2NiO3", "space_group": "C2/m", "share_of_atoms": 0.5, "formation_energy_eV_per_atom": -1.604, "structure_is_from": "the Materials Project"}, {"formula": "Li2PtO3", "space_group": "C2", "share_of_atoms": 0.5, "formation_energy_eV_per_atom": -1.569, "structure_is_from": "the Materials Project"}], "energy_above_that_mixture_meV_per_atom": -4}, "notes_on_the_results": {"notes": ["Through their 6 O, Li1 to Li3 each share edges with 8 Li, 2 Ni and 2 Pt, and corners with 2 Li (Li–O–Li 171 to 173°), 2 Ni and 2 Pt. Through its 6 O, Li4 shares edges with 6 Li, 3 Ni and 3 Pt, and corners with 6 Li (Li–O–Li 171 to 173°). Through its 6 O, Ni shares edges with 9 Li and 3 Pt, and corners with 6 Li. Through its 6 O, Pt shares edges with 9 Li and 3 Ni, and corners with 6 Li.", "The relaxed crystal is itself among the listed phases, one from OQMD.", "No moments survive from a start with parallel spins.", "Occupations of the d shells' natural orbitals, out of 1 for each spin, with U = 2.4 eV on Ni: Ni, 1.00 × 3, 0.53 × 2 in both spins.", "The band gap is indirect, from the zone-boundary point k = (0, 1, 0) to the zone-boundary point k = (0, 1, 0.5). The least direct gap lies at the zone-boundary point k = (0, 1, 0.5). Here k is in the reciprocal axes of the conventional cell."]}, "run_times": {"relaxation_and_ground_state": ["The learned potential PET-OMat, first guess at the structure, which DFT may not use (12 atoms): 13 s on 4 vCPUs (AMD EPYC).", "r²SCAN+U single point (12 atoms, 100 k-points, spin-polarised): 71 s on 4 vCPUs (Intel Xeon).", "r²SCAN+U search for the lowest filling of the orbitals, 2 runs (12 atoms, 3×3×3 k-mesh, spin-polarised, light settings): 47 s to 1.7 min each on 4 vCPUs (Intel Xeon).", "r²SCAN+U single point, 13 runs (12 atoms): from 9 s (4×4×4 k-mesh) to 79 s (100 k-points, spin-polarised) on 4 vCPUs (Intel Xeon), summing to 8.8 min.", "r²SCAN+U relaxation, 2 runs (12 atoms, 192 k-points, spin-polarised, 9 steps): 27 to 57 s each on 16 vCPUs (Intel Xeon).", "r²SCAN+U single point with band energies, 3 runs (12 atoms, 448 k-points): from 9 s (bands at 30 k-points) to 20 s (bands at 33 k-points) on 16 vCPUs, summing to 46 s.", "r²SCAN+U+SOC single point with band energies (12 atoms, 4×4×4 k-mesh, bands at 11 k-points): 8 s on 16 vCPUs (Intel Xeon).", "r²SCAN+U+SOC single point with band energies (12 atoms, 4×4×4 k-mesh, with a search for the band edges over many further k-points): 4.8 min on 4 vCPUs (Intel Xeon).", "Together these used 1.8 vCPU-hours."]}}